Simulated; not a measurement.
{"formula": "CaPb3", "space_group": "Pm-3m", "property": "plasma frequency and Fermi velocity", "method": {"name": "r²SCAN", "program": "The DFT code and BoltzTraP2 26.3.1", "known_error": "In our tests on 28 metals, its plasma frequencies missed the measured ones by 13% in the median and were mostly too high, most of all in the magnets Fe and FeSn, at 1.7 and 2.6 times the measured."}, "notes": ["BoltzTraP2 interpolated the bands from 7308 irreducible k-points. The sums over the Fermi surface are at 300 K, without spin–orbit coupling. The plasma frequency is Drude's, unscreened. All electrons are taken to have one mean free path λ, which isn't calculated. Correlations that make electrons heavier are left out."], "caution": "The crystal's structure or ground state is in some doubt; see the notes after the results.", "values": {"plasma_frequency_eV": 4.43, "rms_fermi_velocity_1e5_m_per_s": 8.84, "resistivity_times_mean_free_path_1e-16_ohm_m2": 24.0}, "structure": {"cell": {"a": 4.914}, "sites": [["Ca", "1a", 0, 0, 0], ["Pb", "3c", 0, 0.5, 0.5]], "relaxed_in": "r²SCAN", "starting_structure": "a measured one from the Crystallography Open Database"}, "ground_state": {"method": "r²SCAN", "program": "dft", "energy_above_hull_meV_per_atom": 0, "magnetic_order": "none"}, "notes_on_the_results": {"notes": ["On their own k-mesh, these sums have 0.29 states per eV and atom at the Fermi level.", "The remaining notes are on the crystal's structure and ground state.", "Learned potentials relaxed some other structures of this formula and put them higher, and DFT didn't calculate them, so one may still be lower."]}, "run_times": {"this_property": ["r²SCAN single point with band energies, 10 runs (4 atoms, 500 k-points): from 7 s (bands at 85 k-points) to 18 s (bands at 320 k-points) on 4 vCPUs (AMD EPYC), summing to 2.2 min.", "r²SCAN single point with band energies, 4 runs (4 atoms, 500 k-points): from 12 s (bands at 1,015 k-points) to 22 s (bands at 3,654 k-points) on 16 vCPUs (AMD EPYC), summing to 72 s.", "BoltzTraP2, band interpolation and Boltzmann transport, 6 runs (4 atoms): from 8 s (3 bands, 40 irreducible k-points) to 92 s (4 bands, 2,660 irreducible k-points) on 4 vCPUs (AMD EPYC), summing to 2.5 min.", "BoltzTraP2, band interpolation and Boltzmann transport (4 atoms, 4 bands, 7,308 irreducible k-points): 12 min on 32 vCPUs (Intel Xeon).", "Together these used 7.3 vCPU-hours."]}}